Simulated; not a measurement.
{"material": "amorphous Ta₀.₉Ca₀.₁O₂.₃₅ on GaN", "family": "amorphous insulators on GaN and silicon carbide", "design": {"channel": "GaN", "host": "Ta", "guest": "Ca", "share": 0.1, "nitrogen": 0}, "what": "one cell of amorphous Ta₀.₉Ca₀.₁O₂.₃₅", "formula": "Ca3Ta26O68", "method": "Quenched from the melt with the learned potential PET-MAD, which also gave the vibrations, and relaxed with its cell in r²SCAN (our DFT code). The gap with vibrations is from one snapshot, so its difference from the gap at rest is noisy. A gap is at Γ. It passes over one filled level for every 20 anions, and up to as many empty ones that are spread over fewer than ten atoms. The optical permittivity is from r²SCAN in VASP.", "check_against_measurements": {"summary": "Barriers for holes were compared with 18 photoemission values from three groups, mostly of simple oxides on GaN. A change of insulator within one group's values was 0.63 eV off, against 1.03 eV for predicting no change, but among the metal oxides alone it was hardly better than predicting no change. Barriers for electrons failed the same check (1.6 eV off, no better than no change), and oxynitrides, the interface's own dipole and the other properties are unchecked.", "properties": {"barrier for holes": {"bar": "missed, with an error in a change of 0.63 eV, where 0.5 was allowed and predicting no change gives 1.03", "least_change_taken_as_resolved": "0.65 eV"}}, "failed": {"barrier for electrons": "an error in a change of 1.63 eV, against a bar of 0.50 and 1.60 for predicting no change"}}, "known_limit": "Against 12 measured cases on GaN and SiC, ten of this method's conduction edges were within about 0.8 eV, as often high as low. MgO's was about 3 eV too low, and that of an oxide of Al and Ti 1.5 eV too high. So a change in the barrier for electrons between insulators was no better than predicting none.", "caveats": ["By our own rule, a cell is partly crystallised if its cations' strongest Bragg peak is over half a perfect crystal's. Glassy ones have 0.15 to 0.4 of it, and some lie between.", "The hybrid's gaps of these glasses can miss those of real films by about 2 eV either way. Silica's is 9.9 eV against a measured 8.9 (Afanas'ev and Stesmans, 2000), and MgO's barriers on GaN are 2.3 eV for holes and 0.1 for electrons, against a measured 1.2 and 2.8 (Supardan and colleagues, 2019)."], "quench_ps": 13.8, "partly_crystallised": false, "density_g_cm3": 6.465, "optical_permittivity_zz": 3.753, "gap_ev": {"r2scan": 4.134, "hse06": 5.202, "dielectric_dependent_pbe0": 6.123, "dielectric_dependent_pbe0_with_vibrations": 5.905}, "cations": {"Ca": {"anions_around": 5.667, "median_bond_angstrom": 2.353}, "Ta": {"anions_around": 5.5, "median_bond_angstrom": 1.946}}, "largest_force_left_ev_angstrom": 0.032, "structure_from_learned_potential": {"lattice_angstrom": [[11.479, 0.0, 0.0], [0.0, 11.479, 0.0], [0.0, 0.0, 11.479]], "sites_fractional": [["Ta", 0.0161, 0.0192, 0.3741], ["O", 0.0065, 0.9122, 0.7529], ["Ta", 0.0182, 0.5325, 0.4485], ["O", 0.3317, 0.9117, 0.4006], ["O", 0.4603, 0.0039, 0.2144], ["O", 0.606, 0.9438, 0.9948], ["Ta", 0.3161, 0.0371, 0.3017], ["Ta", 0.7217, 0.904, 0.3739], ["Ta", 0.1107, 0.1173, 0.1046], ["Ta", 0.0787, 0.4924, 0.9413], ["Ta", 0.2158, 0.7887, 0.4626], ["Ta", 0.9911, 0.316, 0.6853], ["Ta", 0.6997, 0.2123, 0.7142], ["O", 0.3764, 0.0455, 0.7526], ["O", 0.216, 0.4129, 0.0183], ["O", 0.4104, 0.1492, 0.3944], ["O", 0.8814, 0.6175, 0.5019], ["O", 0.8244, 0.4211, 0.0245], ["Ca", 0.9808, 0.7918, 0.8999], ["O", 0.8495, 0.8982, 0.9943], ["O", 0.5217, 0.7583, 0.5272], ["O", 0.6724, 0.8942, 0.1918], ["O", 0.4659, 0.5829, 0.8394], ["O", 0.1528, 0.7792, 0.9888], ["O", 0.9421, 0.5874, 0.2889], ["O", 0.1223, 0.6499, 0.491], ["Ta", 0.5052, 0.4828, 0.7092], ["O", 0.9237, 0.1638, 0.4033], ["O", 0.6118, 0.1674, 0.5687], ["Ta", 0.1762, 0.4134, 0.2044], ["O", 0.376, 0.4003, 0.7747], ["O", 0.7892, 0.2532, 0.8574], ["O", 0.504, 0.6114, 0.2814], ["O", 0.6271, 0.6092, 0.6941], ["O", 0.0807, 0.1886, 0.6869], ["Ta", 0.8368, 0.2518, 0.0153], ["O", 0.2177, 0.5809, 0.2104], ["O", 0.2095, 0.9685, 0.1806], ["O", 0.6381, 0.5398, 0.4582], ["O", 0.6895, 0.0753, 0.296], ["Ta", 0.7726, 0.5866, 0.3794], ["O", 0.6704, 0.2829, 0.3843], ["O", 0.1145, 0.4306, 0.3544], ["O", 0.3772, 0.8978, 0.9313], ["Ta", 0.5992, 0.051, 0.134], ["O", 0.5436, 0.214, 0.2026], ["O", 0.3328, 0.6817, 0.3928], ["Ca", 0.4424, 0.931, 0.5859], ["O", 0.8742, 0.4181, 0.4151], ["O", 0.8414, 0.2839, 0.6345], ["O", 0.4305, 0.5198, 0.5663], ["O", 0.874, 0.9329, 0.3327], ["O", 0.8036, 0.8015, 0.7403], ["O", 0.5521, 0.8826, 0.7572], ["O", 0.6127, 0.36, 0.7137], ["O", 0.3955, 0.5818, 0.0531], ["O", 0.9863, 0.9928, 0.5379], ["Ta", 0.7259, 0.8237, 0.048], ["O", 0.0448, 0.4299, 0.5817], ["O", 0.9869, 0.1842, 0.0044], ["O", 0.7731, 0.8865, 0.5296], ["O", 0.3376, 0.3681, 0.2138], ["Ta", 0.4855, 0.0144, 0.8661], ["O", 0.7501, 0.5017, 0.2338], ["Ta", 0.8283, 0.2802, 0.3452], ["Ta", 0.8801, 0.9398, 0.6525], ["O", 0.0351, 0.4719, 0.1122], ["O", 0.5993, 0.1217, 0.8054], ["Ta", 0.6524, 0.7523, 0.766], ["O", 0.1102, 0.2645, 0.1824], ["O", 0.2888, 0.1553, 0.1421], ["Ta", 0.8745, 0.5415, 0.1305], ["O", 0.4772, 0.1179, 0.0087], ["Ta", 0.5754, 0.145, 0.4097], ["O", 0.3483, 0.7981, 0.1526], ["Ta", 0.365, 0.6468, 0.1984], ["O", 0.1003, 0.8671, 0.3813], ["O", 0.8013, 0.0681, 0.7019], ["Ta", 0.3516, 0.4868, 0.9195], ["O", 0.1693, 0.0923, 0.3678], ["O", 0.2457, 0.8542, 0.6042], ["O", 0.7236, 0.144, 0.0625], ["O", 0.0141, 0.3858, 0.836], ["O", 0.7181, 0.7376, 0.349], ["O", 0.168, 0.0255, 0.9692], ["Ta", 0.254, 0.887, 0.0362], ["O", 0.2034, 0.5611, 0.8619], ["O", 0.5797, 0.9784, 0.444], ["O", 0.8597, 0.2822, 0.19], ["Ta", 0.4157, 0.256, 0.1134], ["Ta", 0.4903, 0.626, 0.4516], ["Ca", 0.1721, 0.0176, 0.7423], ["O", 0.8056, 0.6892, 0.1058], ["O", 0.4414, 0.3602, 0.991], ["O", 0.0053, 0.0475, 0.2008], ["O", 0.6613, 0.726, 0.9235], ["O", 0.9631, 0.604, 0.959]]}, "structure_after_r2scan": {"lattice_angstrom": [[11.361, 0.138, -0.322], [0.138, 11.758, -0.251], [-0.322, -0.251, 11.386]], "sites_fractional": [["Ta", 0.0203, 0.026, 0.3784], ["O", 0.01, 0.9015, 0.7488], ["Ta", 0.024, 0.5384, 0.4585], ["O", 0.3366, 0.9092, 0.4012], ["O", 0.4628, 0.0025, 0.2099], ["O", 0.6059, 0.9475, 0.9853], ["Ta", 0.3208, 0.0274, 0.3004], ["Ta", 0.7266, 0.9065, 0.3584], ["Ta", 0.1087, 0.1171, 0.1106], ["Ta", 0.0766, 0.4852, 0.9486], ["Ta", 0.2175, 0.7932, 0.4666], ["Ta", 0.9925, 0.3191, 0.6797], ["Ta", 0.6982, 0.2047, 0.719], ["O", 0.3672, 0.0524, 0.746], ["O", 0.2157, 0.4055, 0.0246], ["O", 0.4107, 0.1439, 0.3963], ["O", 0.8883, 0.6306, 0.5012], ["O", 0.8226, 0.4164, 0.0295], ["Ca", 0.9764, 0.7717, 0.8762], ["O", 0.8526, 0.878, 0.9815], ["O", 0.5412, 0.7603, 0.5603], ["O", 0.6786, 0.8949, 0.1773], ["O", 0.486, 0.55, 0.8664], ["O", 0.1546, 0.7857, 0.9647], ["O", 0.9403, 0.5908, 0.2891], ["O", 0.128, 0.6581, 0.4963], ["Ta", 0.506, 0.476, 0.7161], ["O", 0.9381, 0.1752, 0.4143], ["O", 0.6099, 0.1584, 0.5672], ["Ta", 0.1777, 0.4124, 0.2111], ["O", 0.363, 0.4066, 0.7632], ["O", 0.7794, 0.2517, 0.8658], ["O", 0.5019, 0.6101, 0.296], ["O", 0.6184, 0.6005, 0.7005], ["O", 0.0859, 0.1957, 0.6863], ["Ta", 0.8301, 0.2504, 0.0261], ["O", 0.2219, 0.5779, 0.2179], ["O", 0.2064, 0.9689, 0.1767], ["O", 0.6496, 0.5519, 0.4627], ["O", 0.6943, 0.0728, 0.2926], ["Ta", 0.7741, 0.5961, 0.3739], ["O", 0.6753, 0.2765, 0.3986], ["O", 0.1191, 0.4393, 0.3607], ["O", 0.373, 0.9087, 0.9251], ["Ta", 0.6016, 0.0488, 0.1294], ["O", 0.542, 0.2087, 0.2138], ["O", 0.342, 0.6923, 0.4063], ["Ca", 0.4473, 0.9501, 0.5782], ["O", 0.8753, 0.4293, 0.4162], ["O", 0.8383, 0.2797, 0.6399], ["O", 0.4338, 0.5229, 0.5646], ["O", 0.8801, 0.9391, 0.3291], ["O", 0.7988, 0.7996, 0.718], ["O", 0.5499, 0.8972, 0.7499], ["O", 0.6081, 0.3519, 0.7137], ["O", 0.3924, 0.5731, 0.0606], ["O", 0.9892, 0.0001, 0.5436], ["Ta", 0.7227, 0.8182, 0.0269], ["O", 0.0445, 0.4398, 0.589], ["O", 0.98, 0.1845, 0.0097], ["O", 0.7828, 0.8865, 0.5163], ["O", 0.3408, 0.3633, 0.2229], ["Ta", 0.4824, 0.0177, 0.8592], ["O", 0.7451, 0.5104, 0.2273], ["Ta", 0.8313, 0.2855, 0.3598], ["Ta", 0.8822, 0.9401, 0.6473], ["O", 0.0333, 0.467, 0.1166], ["O", 0.5923, 0.1247, 0.8032], ["Ta", 0.6433, 0.7587, 0.7268], ["O", 0.1133, 0.266, 0.1894], ["O", 0.2876, 0.1518, 0.1447], ["Ta", 0.8705, 0.5447, 0.1288], ["O", 0.4741, 0.1172, 0.0096], ["Ta", 0.5778, 0.1411, 0.4037], ["O", 0.3411, 0.7937, 0.1483], ["Ta", 0.3639, 0.6474, 0.2015], ["O", 0.1019, 0.8728, 0.3813], ["O", 0.8021, 0.0655, 0.7064], ["Ta", 0.3524, 0.4717, 0.9219], ["O", 0.1766, 0.0873, 0.3719], ["O", 0.2519, 0.8644, 0.6074], ["O", 0.7186, 0.1425, 0.0638], ["O", 0.0051, 0.3838, 0.8357], ["O", 0.7161, 0.7419, 0.3384], ["O", 0.1607, 0.0274, 0.9703], ["Ta", 0.2533, 0.8891, 0.027], ["O", 0.199, 0.5509, 0.8734], ["O", 0.5853, 0.9758, 0.4315], ["O", 0.8465, 0.2816, 0.2018], ["Ta", 0.411, 0.2499, 0.1192], ["Ta", 0.4981, 0.6287, 0.4685], ["Ca", 0.1664, 0.0191, 0.7386], ["O", 0.7874, 0.682, 0.0927], ["O", 0.4337, 0.3441, 0.9923], ["O", 0.0035, 0.0568, 0.2064], ["O", 0.6518, 0.7411, 0.8902], ["O", 0.9637, 0.6016, 0.9692]]}, "run_times": ["r²SCAN and HSE06 on the channel's crystal in our DFT code (4 atoms): 11 s on 16 vCPUs (Intel Xeon).", "melt, quench and vibrations of the glass with PET-MAD, 6 runs (97 atoms): 1,862 to 2,019 s each on 4 vCPUs (AMD EPYC).", "r²SCAN relaxation of the glass in our DFT code, 6 runs (97 atoms): 222 to 972 s each on 16 vCPUs (Intel Xeon).", "levels of the glass in our DFT code, once with HSE06 and twice with dielectric-dependent PBE0, 6 runs (97 atoms): 283 to 725 s each on 16 vCPUs (Intel Xeon).", "melt and quench of the insulator on the channel with PET-MAD, 10 runs (281 atoms): 801 to 2,322 s each on 16 vCPUs (AMD EPYC, Intel Xeon).", "r²SCAN relaxation of the stack in our DFT code, 10 runs (371 atoms): 545 to 1,282 s each on 16 vCPUs (Intel Xeon)."]}